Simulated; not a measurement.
{"formula": "C10H18O2", "space_group": "C2", "property": "spin–orbit splittings at the band edges", "method": {"name": "r²SCAN with spin–orbit coupling", "program": "dft", "known_error": "In our tests on 11 semiconductors with no atom heavier than tellurium, r²SCAN's split-off energies were typically 5% under the measured ones (in Carrier and Wei, arXiv:cond-mat/0403409), while its gaps are usually too narrow, and its spin splittings have had only one test against measurement (Sakano et al., arXiv:1205.3005)."}, "notes": ["The bands, and so the gap, were made self-consistent with spin–orbit coupling, with no atom moved.", "Coordinates of k are in the reciprocal axes of the conventional cell.", "The remaining notes are on the crystal's structure and ground state.", "In a crystal of molecules, the gap in r²SCAN+rVV10 was typically 35 to 45% narrower than by G₀W₀ in our tests."], "values": {"r²SCAN_gap_without_the_coupling_eV": 5.04, "r²SCAN_gap_with_the_coupling_eV": 5.04, "valence_top_at": "near k = (0.92, 0.42, −0.5)", "conduction_bottom_at": "zone-boundary point k = (0, 0, 0.5)", "valence_spin_splitting_meV": 0, "conduction_spin_splitting_meV": 0, "conduction_spin_splitting_coefficient_α_eV_Å": "under 0.05"}, "structure": {"cell": {"a": 18.263, "b": 5.748, "c": 8.977, "beta": 95.57}, "sites": [["C", "4c", 0.0457, 0, 0.2147], ["C", "4c", 0.0986, 0.5215, 0.612], ["C", "4c", 0.1012, 0.6212, 0.4583], ["C", "4c", 0.1123, 0.8848, 0.4647], ["C", "4c", 0.1145, 0.5312, 0.8904], ["C", "4c", 0.1189, 0.9996, 0.3122], ["C", "4c", 0.1228, 0.6307, 0.7389], ["C", "4c", 0.158, 0.8691, 0.7361], ["C", "4c", 0.1768, 0.9367, 0.5809], ["C", "4c", 0.1793, 0.8937, 0.2277], ["H", "4c", 0.004, 0.095, 0.2698], ["H", "4c", 0.0252, 0.8232, 0.193], ["H", "4c", 0.0515, 0.0833, 0.1073], ["H", "4c", 0.0504, 0.5759, 0.3891], ["H", "4c", 0.0629, 0.9594, 0.5075], ["H", "4c", 0.0736, 0.3503, 0.6195], ["H", "4c", 0.0835, 0.3686, 0.8826], ["H", "4c", 0.0857, 0.6545, 0.9574], ["H", "4c", 0.119, 0.9964, 0.775], ["H", "4c", 0.1347, 0.1815, 0.3344], ["H", "4c", 0.1462, 0.5403, 0.404], ["H", "4c", 0.1677, 0.4973, 0.9531], ["H", "4c", 0.1655, 0.7164, 0.1914], ["H", "4c", 0.1915, 0.1211, 0.5808], ["H", "4c", 0.2101, 0.9284, 0.9372], ["H", "4c", 0.2255, 0.8371, 0.5566], ["H", "4c", 0.2202, 0.1613, 0.1264], ["H", "4c", 0.2316, 0.886, 0.2986], ["O", "4c", 0.1887, 0.0256, 0.0963], ["O", "4c", 0.2238, 0.883, 0.8367]], "relaxed_in": "r²SCAN+rVV10", "starting_structure": "a measured one from the Crystallography Open Database"}, "ground_state": {"method": "r²SCAN+rVV10", "program": "dft", "energy_above_hull_meV_per_atom": 111, "magnetic_order": "none"}, "notes_on_the_results": {"notes": ["Without the coupling, neither edge is a threefold level that lies clear of the other bands, so no split-off energy is given.", "Spins at the valence edge: the band's two branches lie within 1 meV of each other. The edge lies 0.170 Å⁻¹ from the zone-boundary point k = (0.5, 0.5, −0.5), where time reversal makes them meet, and 1.9 meV higher than the band there. That is more than the splitting, so the edge has been moved by something else, and no linear coefficient describes it.", "Spins at the conduction edge: the band's two branches lie within 1 meV of each other. Near the zone-boundary point k = (0, 0, 0.5) they have no splitting that is linear in k, or one with a coefficient under 0.05 eV Å.", "The remaining notes are on the crystal's structure and ground state.", "Its volume ends 5% smaller than in the measured structure from which it began. The calculation leaves out thermal and zero-point expansion."]}, "run_times": {"this_property": ["r²SCAN single point, 2 runs (60 atoms): 13 s (24 k-points) and 28 s (120 k-points) on 16 vCPUs (Intel Xeon).", "r²SCAN single point with band energies, 2 runs (60 atoms, 24 k-points, bands at 44 k-points): 25 to 29 s each on 16 vCPUs (Intel Xeon).", "r²SCAN+SOC single point with band energies (60 atoms, 24 k-points, with a search for the band edges over many further k-points): 1.7 min on 16 vCPUs (Intel Xeon).", "Together these used 53 vCPU-minutes."]}}